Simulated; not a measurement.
{"formula": "MgSbAsO6", "space_group": "P-31c", "property": "elastic stiffness", "method": {"name": "r²SCAN, from the stresses under strains of about 1% with the atoms relaxed, at 0 K", "program": "dft", "known_error": "In our tests of r²SCAN on semiconductors and insulators without moments, the bulk modulus was typically 6% from the measured one (167 crystals), and the shear modulus 4%, mostly too high (57)."}, "notes": ["The constants are the independent ones, in Voigt's notation, with x along a and y in the plane of a and b.", "The first three moduli are a polycrystal's, as Hill's means of Reuss's and Voigt's bounds, and they give the sound speeds and the Debye temperature. The hydrostatic bulk modulus is a single crystal's, in the limit of zero pressure. The minimum conductivity is Cahill's estimate of what vibrations alone would carry in the same solid fully disordered, at high temperature, and isn't the crystal's.", "An elastically stable crystal can still have unstable vibrations.", "The values leave out spin–orbit coupling.", "The remaining notes are on the crystal's structure and ground state.", "The gap in r²SCAN is typically 20 to 30% too narrow, by our tests."], "values": {"bulk_modulus_GPa": 139, "shear_modulus_GPa": 79.8, "young_modulus_GPa": 201, "poisson_ratio": 0.26, "elastically_stable": true, "elastic_constants_GPa": {"C11": 338, "C12": 140, "C13": 58.1, "C33": 171, "C44": 60.4, "C15": -5.2}, "density_g_per_cm3": 5.42, "hydrostatic_bulk_modulus_GPa": 128, "bulk_modulus_bounds_GPa": [128, 151], "shear_modulus_bounds_GPa": [76.2, 83.3], "universal_anisotropy_index": 0.65, "bulk_over_shear_modulus": 1.74, "young_moduli_along_x_y_z_GPa": [272, 272, 157], "linear_compressibilities_along_x_y_z_per_TPa": [1.51, 1.51, 4.83], "longitudinal_sound_speed_km_per_s": 6.73, "transverse_sound_speed_km_per_s": 3.84, "mean_sound_speed_km_per_s": 4.26, "debye_temperature_K": 575, "minimum_lattice_thermal_conductivity_W_per_m_K": 1.6}, "structure": {"cell": {"a": 4.981, "c": 9.041}, "sites": [["Mg", "2b", 0, 0, 0], ["Sb", "2c", "1/3", "2/3", 0.25], ["As", "2d", "2/3", "1/3", 0.25], ["O", "12i", 0.0216, 0.3677, 0.6354]], "relaxed_in": "r²SCAN", "starting_structure": "a calculated one from the Alexandria database"}, "ground_state": {"method": "r²SCAN", "program": "dft", "energy_above_hull_meV_per_atom": 51, "magnetic_order": "none"}, "run_times": {"this_property": ["r²SCAN relaxation in a fixed cell for the elastic constants, 5 runs (18 atoms, 144 k-points): from 5 s (1 step) to 18 s (5 steps) on 16 vCPUs (AMD EPYC), summing to 72 s."]}}